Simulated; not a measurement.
{"property": "binding energies and charge levels of a defect pair", "host": "SiGe, ordered as zinc blende (the real alloy is random)", "formula": "SiGe", "space_group": "F-43m", "defect": "B on a site of Si next to B on a site of Si", "symbol": "B_Si–B_Si", "method": "The defects' values and the gaps are calculated by DFT, and not measured. The main ones are the hybrid HSE06's, with r²SCAN's beside them where those were obtained. The program is the DFT code, a plane-wave PAW code, at 420 eV, with one mean-value k-point in each supercell. In every functional the cell is held at r²SCAN's lattice, and the host's sites and the distances between them are r²SCAN's. At each charge r²SCAN relaxed many starts in the small cell (sites, bonds made or broken, spins and random moves), and the best of those in the main cell. HSE06 then relaxed the best few at the charges that might be stable, with further starts where a carrier might settle on one atom. In the main cell the lowest states' energies add r²SCAN's change from that k-point to a 2×2×2 mesh. Charged cells have Kumagai and Oba's correction (Phys. Rev. B 89, 195205), by our own code, with the static permittivity. Band edges are the perfect crystal's in the same functional, a hybrid's from a coarse mesh plus r²SCAN's change to a fine one, and they aren't shifted to the measured gap. As a check of the size, r²SCAN's lowest structures were relaxed again in the large cell. There is no spin–orbit coupling, dispersion term or vibrational energy. Each run's spin is collinear and fixed. Open shells with no net spin were tried only on dangling bonds in a covalent crystal, or where some moments had turned over by themselves. Holes on separate anions were mostly tried only with parallel spins, so their net spin is undecided.", "known_error": "Against 60 measured levels of pairs, most of them in Si and none a deep one in an oxide, this method's HSE06 missed by 0.09 eV on average and by at most 0.42, so close levels or spins may be in the wrong order, and 14 of the 60 came out metastable or at or beyond a band's edge. Against 18 measured binding energies HSE06 missed by 0.21 eV on average and by at most 0.74, nearly always binding too strongly. Other functionals' values weren't checked against measurements. Levels in wide-gap oxides and nitrides are probably less sure, since they move with the share of exact exchange. The large cell moved about 95% of r²SCAN's levels and bindings by 0.09 eV or less, though it tends to move a layered host's further. Searching 61 defects again, with three times the random moves, found a lower state in HSE06 for 5 of them, by 0.2 to 0.5 eV, and at 7 of 183 stable charges.", "definitions": "The two parts are nearest neighbours of their kinds of site, and an interstitial lies beside its partner or on an atom beside it. A binding energy is the separate parts' energy less the pair's, so it's positive where they attract. At a fixed charge the parts share it in the cheapest way that their counted states allow, which may leave a hole (h⁺) or an electron (e⁻) to the crystal. At a given Fermi level each has its own stable charge, and electrons come and go at that level. A neutral defect is the lowest of its neutral state and its charged ones with their carriers given to the crystal, at the band's edge or self-trapped. Each charge has the lowest sites, shape and spin that were found for it, so a level may join states on unlike sites. Levels are thermodynamic. Stable charges, structures and unlabelled values are HSE06's. A level at or just beyond an edge is of a localised state, and may lie inside the real gap, above all where HSE06's is too narrow. Another functional's values are for the same charges, from its own valence band, and may lie outside its own gap. They're left out where no such state was obtained in it, or its lowest isn't counted. A state isn't counted if a carrier has over 30% of its weight spread on the far half of the atoms, so shallow, hydrogen-like levels are missing, and such a donor or acceptor shows as charged across the gap. Nor is one in which the host breaks down at an extreme charge, by joining its anions with more holes than the parts bring or by further atoms leaving their sites, though most that have a milder charge's shape do count, as do most pairs with v_O at +2. Such states weren't searched in full. A state's energy is its cell's less the perfect cell's, with its electrons exchanged at the valence band's top and no reservoir for its atoms. Its nearest atoms are in Å from its middle. An atom's moment is the spin in its share of the cell, which can be a neighbour's dangling bond's. A small v is a vacancy.", "notes_with_values_in_HSE06_unless_they_name_another_method": ["Some of these results are doubtful; see the notes after them."], "band_gap_eV": {"HSE06": 1.1, "r2SCAN": 0.77}, "binding_energies": {"at_fixed_charge": [{"reaction": "B_Si(-1) + B_Si(-1) → B_Si–B_Si(-2)", "binding_eV": {"HSE06": -0.39, "r2SCAN": -0.38, "r2SCAN_in_the_large_cell": -0.36}}], "by_fermi_level_in_HSE06": [{"fermi_level": "the valence band's top", "reaction": "B_Si(-1) + B_Si(-1) → B_Si–B_Si(-2)", "binding_eV": {"HSE06": -0.39}}, {"fermi_level": "mid-gap", "reaction": "B_Si(-1) + B_Si(-1) → B_Si–B_Si(-2)", "binding_eV": {"HSE06": -0.39}}, {"fermi_level": "the conduction band's bottom", "reaction": "B_Si(-1) + B_Si(-1) → B_Si–B_Si(-2)", "binding_eV": {"HSE06": -0.39}}], "between_neutral_defects_in_HSE06": {"binding_eV": {"HSE06": -0.39}, "with_their_carriers_in_the_crystal": ["B_Si–B_Si(-2)", "B_Si(-1)"]}, "further_apart_in_r2SCAN": {"charge": -2, "about": "Some pairings beyond nearest neighbours, on the nearest pair's kinds of site, each relaxed once at its spin, with no search. A negative energy means that it's bound more strongly.", "pairings": [{"sites_apart_Å": 5.55, "energy_above_the_nearest_pair_eV": {"r2SCAN": -0.16}}]}}, "stable_charges_in_HSE06": [-2], "charge_transition_levels": [], "parts_alone": {"B_Si": {"stable_charges_in_HSE06": [-1], "charge_transition_levels": []}}, "states": [{"method": "HSE06, with r²SCAN's change to the finer mesh in its energy", "charge": -2, "stable_for_fermi_levels_eV": [0.0, 1.1], "net_spin_μB": 0, "structure": "One B lies on a 4-fold site of Si, with 4 Ge at 2.14 to 2.17 Å. One B lies on a 4-fold site of Si, with 4 Ge at 2.14 to 2.17 Å. Those two atoms are 3.76 Å apart.", "energy_eV": {"HSE06": 963.506}, "of_which_Kumagai_Oba_correction_eV": 0.454, "nearest_atoms": ["B 1.33 0.00 -1.33", "B -1.33 0.00 1.33", "Ge 0.15 -1.25 -2.60", "Ge -2.60 -1.25 0.15", "Ge -0.14 -1.24 2.60", "Ge 2.60 -1.24 -0.14", "Ge -2.58 1.23 2.59", "Ge 2.59 1.23 -2.58", "Ge 0.01 1.09 0.01"]}], "search": {"charges_tried": [-4, -3, -2, -1, 0], "r2SCAN_relaxations_in_the_small_cell": 301, "r2SCAN_relaxations_in_the_main_cell": 6, "HSE06_relaxations": 1}, "host_crystal": {"lattice": "relaxed in r²SCAN", "primitive_cell_Å": ["2.7725 -2.7725 0.0000", "-2.7725 0.0000 -2.7724", "2.7725 2.7725 0.0000"], "atoms_Å": ["Ge 2.7725 2.7725 0.0000", "Si 1.3863 -1.3863 -1.3862"], "static_permittivity_in_r2SCAN_xx_yy_zz": [13.0, 13.0, 13.0], "supercells": {"small": {"atoms": 64, "nearest_image_Å": 11.1}, "main": {"atoms": 216, "nearest_image_Å": 16.6, "matrix": [[3, 6, 3], [3, 0, 3], [3, 0, -3]], "k_point": [0.23, -0.23, -0.25]}, "large": {"atoms": 512, "nearest_image_Å": 22.2}}}, "notes_on_the_results": {"notes_with_values_in_HSE06_unless_they_name_another_method": ["B_Si–B_Si(-2) is metastable: in r²SCAN the same atoms are 0.43 eV lower as another defect, which isn't counted and wasn't itself searched. There: One B lies on a 4-fold site of Si, with 4 Ge at 2.13 to 2.15 Å. One Ge lies 0.30 Å from a 4-fold site of Si, with 1 B at 2.15 Å and 3 Ge at 2.48 to 2.50 Å. One B lies on a 4-fold site of Ge, with 3 Si at 2.08 Å and 1 Ge at 2.15 Å.", "B_Si(-1) is metastable: in r²SCAN the same atoms are 0.30 eV lower as another defect, which isn't counted and wasn't itself searched. There: One Ge lies 0.31 Å from a 4-fold site of Si, with 1 B at 2.16 Å and 3 Ge at 2.48 Å. One B lies on a 4-fold site of Ge, with 3 Si at 2.08 Å and 1 Ge at 2.16 Å. Those two atoms are 2.16 Å apart."]}, "run_times": ["search of many r²SCAN relaxations, four at a time, in the small cell, 7 runs (64 atoms): 430 to 2,460 s each on 16 vCPUs (AMD EPYC, Intel Xeon).", "r²SCAN relaxation, in the main cell, 8 runs: 5 to 8 s each on one H100.", "HSE06 band edges, in the primitive cell (2 atoms): 12 s on 32 vCPUs (AMD EPYC).", "r²SCAN band edges, in the primitive cell, 2 runs (2 atoms): 7 to 19 s each on 32 vCPUs (AMD EPYC).", "HSE06 relaxation, in the main cell, 2 runs: 10 to 12 s each on one H100.", "r²SCAN single point, in the main cell on 2×2×2 k-points, 4 runs: 7 s each on one H100.", "r²SCAN single point, in the main cell: 4 s on one H100.", "r²SCAN relaxation, in the large cell, 2 runs: 13 to 14 s each on one H100."]}